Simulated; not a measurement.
{"formula": "Li3SbS3", "space_group": "Pna2_1", "property": "lattice thermal conductivity", "of": {"temperature_K": 300}, "method": {"name": "the phonons' Boltzmann equation with three-phonon, four-phonon and isotope scattering, and wave-like tunnelling between branches, on forces from r²SCAN", "program": "The DFT code, phono3py 4.13 and FourPhonon 1.3, with our own scripts for the force constants", "known_error": "In our tests near 300 K, some in PBEsol, crystals that were too anharmonic for this method or had imaginary modes came out at 0.3 to 4 times the measured value."}, "notes": ["The crystal is taken as perfectly ordered, and any mixing of its elements on one kind of site, as in a solid solution, would usually lower the conductivity, and greatly if their masses differ widely.", "An element's sites are numbered in the order in which the structure lists them.", "Wavevectors q are in the reciprocal axes of the conventional cell.", "The values leave out spin–orbit coupling.", "The remaining notes are on the crystal's structure and ground state.", "The gap in r²SCAN is typically 20 to 30% too narrow, by our tests."], "caution": "Some of these results are doubtful; see the notes after them.", "structure": {"cell": {"a": 8.005, "b": 6.796, "c": 10.128}, "sites": [["Li", "4a", 0.06, 0.0436, 0], ["Li", "4a", 0.0888, 0.3458, 0.4585], ["Li", "4a", 0.2431, 0.3747, 0.1588], ["Sb", "4a", 0.2368, 0.3948, 0.7751], ["S", "4a", 0.0368, 0.1384, 0.2663], ["S", "4a", 0.1607, 0.696, 0.4583], ["S", "4a", 0.178, 0.7041, 0.0818]], "relaxed_in": "r²SCAN", "starting_structure": "a calculated one from the Materials Project"}, "values": {"conductivity_W_per_m_K": null}, "ground_state": {"method": "r²SCAN", "program": "dft", "energy_above_hull_meV_per_atom": 0, "magnetic_order": "none"}, "notes_on_the_results": {"notes": ["The conductivity isn't settled, since at 300 K the calculated widths of its phonons are on average 15.2% of their frequencies, counting none as over 100%, and we trust this perturbation theory only up to 8%. Without four-phonon scattering, whose calculated rates are unsure once they are so high, the mean width would be 6.3%. The fitted force constants give no imaginary phonon.", "The solution itself came to 0.69 W/(m K), as a mean over directions. That and the figures below may be far off, and count as no values. In our tests, crystals that were too anharmonic mostly came out at 0.4 to 0.9 times their measured conductivities, but CuI at 4 times. The force constants were fitted to the forces in 70 randomly displaced supercells, with Born charges found by perturbation theory with r²SCAN.", "By direction, the solution came to 0.59 W/(m K) along a, 0.79 along b and 0.69 along c.", "The heat capacity is 1.87 MJ/(m³ K). In displacements as large as classical thermal motion's, the cubic forces are 23% of the harmonic ones. The strongest bonds set that figure, which says little of a loosely held atom. Over all the modes, most of which carry little heat, the phonons' widths are on average 15.2% of their frequencies, and would be 6.3% without four-phonon scattering. Four-phonon collisions make 30% of the scattering of those that carry the heat.", "Half of the heat is carried by phonons below 35 cm⁻¹, and nine tenths below 159, in a spectrum that reaches 444. Half is carried by free paths of over 7.6 nm, in modes that hold 0.47% of the heat capacity. Half is carried by phonons that are faster than 2.1 km/s, and half by those that live longer than 2.7 ps. These medians follow whichever modes still carry the heat, so more scattering can raise them.", "By frequency, in steps of 50 cm⁻¹ from zero, the shares of the heat are 75, 12, 2, 3, 1, 1 and 2%, with 3% above 350. By branch, counted from the lowest at each wavevector, the first 6 carry 27, 26, 24, 2, 2 and 1%, and the other 78 together 18%.", "These are the 8 modes with the largest shares of the heat on this mesh of 175 wavevectors, each with its number of equivalent wavevectors, its frequency, speed and lifetime, and their joint share: branch 3 at q = (0, 1/7, 0), ×2, 34 cm⁻¹, 4.5 km/s, 10 ps, 9.5%; branch 1 at q = (0, 1/7, 0), ×2, 15 cm⁻¹, 2.1 km/s, 18 ps, 3.7%; branch 2 at q = (1/5, 1/7, 0), ×4, 27 cm⁻¹, 2.3 km/s, 7.5 ps, 3.5%; branch 3 at q = (1/5, 0, 0), ×2, 29 cm⁻¹, 3.2 km/s, 5.2 ps, 2.9%; branch 1 at q = (0, 1/7, 1/5), ×4, 23 cm⁻¹, 2.3 km/s, 7.0 ps, 2.9%; branch 3 at q = (0, 1/7, 1/5), ×4, 41 cm⁻¹, 3.8 km/s, 2.5 ps, 2.8%; branch 1 at q = (1/5, 0, 1/5), ×4, 23 cm⁻¹, 2.1 km/s, 6.8 ps, 2.5%; branch 3 at q = (1/5, 1/7, 0), ×4, 41 cm⁻¹, 3.3 km/s, 2.6 ps, 2.5%. The modes nearest Γ also stand for the longer waves that the mesh misses, so their shares, and those of the lowest frequencies, depend on the mesh. The four-phonon rates are sampled at random, so the lifetime and share of a mode that is scattered mostly that way can be far off.", "It would be 26% higher without four-phonon scattering, 1% higher with one isotope of each element, and the same by relaxation times. Tunnelling between modes gives 51% of it, or 0.35 W/(m K), which is left out of the shares of the heat above. Our own correction for the longest sound waves, which phono3py's mesh samples poorly, gives 10% of the conductivity. In grains of 100 nm, whose walls scatter every phonon, it is 0.65 W/(m K), or 94% as much. That includes 0.35 W/(m K) of tunnelling, which was calculated again with the walls' scattering added to the modes' widths. Of the heat in those grains, tunnelling aside, half is carried below 37 cm⁻¹ and nine tenths below 177, and the lowest three branches carry 74%. With tunnelling, the conductivity within such a grain is 0.56 W/(m K) along a, 0.72 along b and 0.66 along c. Tunnelling isn't calculated again for the mean values without four-phonon scattering and with one isotope of each element, but is held at 0.35 W/(m K).", "By the fitted force constants, the lowest optical mode at Γ is 56 cm⁻¹, moving the atoms mostly along b, with 68% of its kinetic energy on Sb and 28% on S (12% on S3); and the lowest mode of the waves that double the cell, at q = (0, 0, 1/2), is 38 cm⁻¹, moving the atoms mostly along b, with 53% of its kinetic energy on Sb and 38% on S (13% on S2 and 13% on S3). Under 40 cm⁻¹ the fit can be off by tens of cm⁻¹, and can hide a weak instability. A mode can be low because its atoms are heavy, so these shares needn't show which atom is held most loosely.", "At 300 K its phonons are strongly damped. Heat then also shifts their frequencies, which is left out, and can change the value by a third or more.", "A separate calculation of its harmonic spectrum, by frozen waves, found no imaginary mode at its own wavevectors.", "The remaining notes are on the crystal's structure and ground state.", "Learned potentials relaxed some other structures of this formula and put them higher, and DFT didn't calculate them, so one may still be lower."]}, "run_times": {"this_property": ["Drawing of randomly displaced supercells: 4 s on 4 vCPUs (AMD EPYC).", "r²SCAN single point, 74 runs: from 9 s (84 atoms, 4 k-points) to 39 s (140 atoms, 9 k-points) on 16 vCPUs, summing to 22 min.", "r²SCAN DFPT permittivity and Born charges with their ground state (28 atoms, 36 k-points, further k-points of its own for the field's response): 41 s on 16 vCPUs (AMD EPYC).", "phono3py and FourPhonon, phonon Boltzmann transport with three-phonon scattering and randomly sampled four-phonon processes, after a fit of force constants to given forces (28 atoms, 175 three-phonon q-points): 11 min on 16 vCPUs (AMD EPYC).", "Together these used 9.1 vCPU-hours."]}}